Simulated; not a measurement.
{"property": "core-level binding energies and their shifts (XPS)", "molecule": "Rh(acac)3", "molecule_name": "tris(acetylacetonato)rhodium", "structure_from": "One conformer of a single free molecule, which r²SCAN+rVV10 in our DFT code relaxed from the learned potential OrbMol's. Some such vapours are largely dimers, and some of these compounds may never have been made.", "series": ["Core levels of the compounds M(acac)3, as free molecules, changing the central atom M"], "definition": "A binding energy is the energy that takes one electron out of that atom's core shell, with the other electrons relaxed and the nuclei held, as in the main line of an X-ray photoelectron spectrum (XPS). It counts from the vacuum level. A shift is this line less the other, so that a positive one is a higher binding energy. Its initial-state part is the change in the depth of the shell's Kohn–Sham level without a hole, and its final-state part is the rest, which is negative where the hole is better screened. Satellites, multiplets and vibrations are left out.", "method": "Plane-wave PAW DFT in VASP 6.6.1, in r²SCAN, HSE06, RPBE and PBEsol, all on that one structure, with a cutoff of 450 eV, real-space projectors, Gaussian smearing of 0.05 eV and a cube 20 Å wide, with the Coulomb kernel cut off. The PAW files are Rh, C, O and H. Each energy is the difference of two self-consistent total energies, with and without the hole (ΔSCF). The hole is spherical and has no spin, and the rest of the core is frozen. The runs have no spin. The electron leaves the molecule. With a hole the bands' fillings are held, with few or no empty bands, so VASP's warnings of too few bands and of their order are expected. The energy is minimised until a step gains under 3 meV, or for at most 40 steps (twice, if those still gain over 30), in PBEsol from the ground state's orbitals, and then in each other functional from the last one's. That aims at the state which grows out of the ground state, though where the hole pulls an empty level down, electrons can drift into it. Charges are Bader's, from critic2, and count the hole's own. They're only a rough guide to a shift, since a hole makes its atom's basin swell, and the border between two atoms of one element moves easily.", "scale": "The calculation gives only differences, so each functional is made to match one measured line of each element, which no shift depends on: Rh 3d5/2 at 307.2 eV from the Fermi level in rhodium (as given by the X-Ray Data Booklet), with HSE06 made to match r²SCAN on Rh(acac)3 gas instead; C 1s at 290.84 eV in CH4 gas (as given by Wang and Chong, 2025); O 1s at 539.9 eV in H2O gas (as given by Ozaki et al., 2016). ", "known_errors": "Our lab check was on free molecules. r²SCAN missed 90 measured shifts between two gases or two atoms of one by 0.14 eV on average, or 7% of their mean size (HSE06 by 0.16 eV, RPBE by 0.21 eV and PBEsol by 0.17 eV), and by 0.8 at most, and had the right sign in 86 of the 86 of 0.2 eV or more. That met our own marks. It didn't cover all of this molecule's elements. A transition metal's own line in a compound is less sure: r²SCAN missed 6 measured shifts of Ti, Cr, Fe and Co between gases by 0.45 eV on average, or 18% (HSE06 by 0.30 eV). The scale of Rh is set in a metallic crystal, and carries over to other materials less well. On such scales r²SCAN's binding energies of gases were off from measurements by -0.1 to +0.1 eV for Sn, -1.2 to -0.3 eV for Ti, -1.1 to -0.3 eV for Cr, +0.3 to +0.4 eV for Fe and +0.2 to +0.9 eV for Co (at most 0.3%), and no other element was tested. A distance between such a line and another element's has that error too, and shifts between like compounds should be surer. On the molecules by which we chose the PAW files, r²SCAN's shifts differed on average from those of all-electron PySCF, whose whole core relaxes, by 0.05 eV for C (1%; 10 molecules; 0.03 eV in the final-state part alone) and 0.03 eV for O (2%; 8 molecules; 0.05 eV in the final-state part alone). No all-electron calculation has tested the frozen core of Rh. A line also depends on its structure: bonds 0.02 Å shorter moved one molecule's Hf 4f by 0.22 eV.", "lines": [{"line": "Rh 3d5/2", "atom": "Rh1", "which_is": "Rh bonded to 6 O", "atoms_like_it_with_itself": 1, "bond_lengths_ang": {"O": [2.0, 2.0, 2.0, 2.0, 2.0, 2.0]}, "binding_energy_eV": {"r²SCAN": 315.07, "HSE06": 315.07, "RPBE": 314.63, "PBEsol": 314.62}, "in_r²SCAN": {"bader_charge_without_and_with_the_hole_e": [1.43, 1.26]}}, {"line": "C 1s", "atom": "C2", "which_is": "C bonded to 3 H and C", "atoms_like_it_with_itself": 6, "bond_lengths_ang": {"H": [1.09, 1.09, 1.09], "C": [1.5]}, "binding_energy_eV": {"r²SCAN": 290.36, "HSE06": 290.42, "RPBE": 290.27, "PBEsol": 290.35}, "shifts": [{"from": "free CH4's C bonded to 4 H", "eV": {"r²SCAN": -0.48, "HSE06": -0.42, "RPBE": -0.57, "PBEsol": -0.49}, "initial-state_part_in_r²SCAN_eV": 0.49, "final-state_part_in_r²SCAN_eV": -0.97}], "in_r²SCAN": {"bader_charge_without_and_with_the_hole_e": [-0.01, -1.13]}}, {"line": "C 1s", "atom": "C3", "which_is": "C bonded to O and 2 C", "atoms_like_it_with_itself": 6, "bond_lengths_ang": {"O": [1.27], "C": [1.4, 1.5]}, "binding_energy_eV": {"r²SCAN": 291.69, "HSE06": 292.01, "RPBE": 291.41, "PBEsol": 291.62}, "shifts": [{"from": "free CH4's C bonded to 4 H", "eV": {"r²SCAN": 0.85, "HSE06": 1.17, "RPBE": 0.57, "PBEsol": 0.78}, "initial-state_part_in_r²SCAN_eV": 2.68, "final-state_part_in_r²SCAN_eV": -1.83}], "in_r²SCAN": {"bader_charge_without_and_with_the_hole_e": [0.77, -0.37]}}, {"line": "O 1s", "atom": "O4", "which_is": "O bonded to C and Rh", "atoms_like_it_with_itself": 6, "bond_lengths_ang": {"C": [1.27], "Rh": [2.0]}, "binding_energy_eV": {"r²SCAN": 536.78, "HSE06": 536.75, "RPBE": 536.68, "PBEsol": 536.92}, "shifts": [{"from": "free H2O's O bonded to 2 H", "eV": {"r²SCAN": -3.12, "HSE06": -3.15, "RPBE": -3.22, "PBEsol": -2.98}, "initial-state_part_in_r²SCAN_eV": -0.05, "final-state_part_in_r²SCAN_eV": -3.07}], "in_r²SCAN": {"bader_charge_without_and_with_the_hole_e": [-1.1, -0.69]}}, {"line": "C 1s", "atom": "C5", "which_is": "C bonded to H and 2 C", "atoms_like_it_with_itself": 3, "bond_lengths_ang": {"H": [1.08], "C": [1.4, 1.4]}, "binding_energy_eV": {"r²SCAN": 289.22, "HSE06": 289.26, "RPBE": 289.1, "PBEsol": 289.29}, "shifts": [{"from": "free CH4's C bonded to 4 H", "eV": {"r²SCAN": -1.62, "HSE06": -1.58, "RPBE": -1.74, "PBEsol": -1.55}, "initial-state_part_in_r²SCAN_eV": 0.09, "final-state_part_in_r²SCAN_eV": -1.71}], "in_r²SCAN": {"bader_charge_without_and_with_the_hole_e": [0.04, -1.26]}}], "agreement_of_the_functionals": {"shifts_whose_sign_they_agree_on": 4, "shifts_whose_sign_they_disagree_on": 0, "their_mean_span": "0.29 eV, or 19% of the shifts' mean size"}, "structure": {"about": "In Å. The atoms with lines are numbered.", "atoms": ["Rh1 0.00 0.00 0.00", "C2 -2.10 1.32 3.44", "C3 -2.25 -0.81 -1.60", "O4 -0.41 -1.88 0.52", "C5 0.29 0.66 3.13", "C 2.74 -0.73 -3.16", "C 1.90 0.01 -2.16", "O 1.20 -0.74 -1.41", "C 1.95 1.41 -2.13", "C 1.24 2.26 -1.27", "C 1.43 3.75 -1.40", "O 0.42 1.92 -0.36", "H 3.32 -0.07 -3.79", "H 3.41 -1.41 -2.63", "H 2.09 -1.36 -3.78", "H 2.60 1.88 -2.85", "H 2.15 4.01 -2.17", "H 1.76 4.15 -0.44", "H 0.47 4.21 -1.62", "C 2.73 0.10 3.25", "C 1.45 0.23 2.47", "O 1.56 -0.08 1.25", "C -0.98 0.84 2.57", "O -1.31 0.64 1.36", "H 2.61 0.39 4.29", "H 3.08 -0.93 3.20", "H 3.50 0.72 2.78", "H 0.39 0.89 4.18", "H -2.49 2.26 3.04", "H -1.79 1.47 4.47", "H -2.92 0.60 3.41", "C -1.51 -3.93 0.51", "C -1.36 -2.53 -0.01", "C -2.24 -2.07 -1.00", "C -3.28 -0.50 -2.65", "O -1.46 0.16 -1.35", "H -0.59 -4.48 0.33", "H -2.35 -4.46 0.05", "H -1.66 -3.90 1.60", "H -3.00 -2.77 -1.33", "H -3.88 0.35 -2.32", "H -2.78 -0.20 -3.57", "H -3.93 -1.35 -2.84"]}, "run_times": ["the ground state of a molecule in VASP, in PBEsol and then RPBE and then r²SCAN and then HSE06 (43 atoms): 591 s on 16 vCPUs (AMD EPYC).", "a core hole of a molecule in VASP, in PBEsol and then RPBE and then r²SCAN and then HSE06, 5 runs (43 atoms): 507 to 1,556 s each on 16 vCPUs (AMD EPYC, Intel Xeon)."]}